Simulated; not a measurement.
{"title": "Selective deposition: MoCl₅ [molybdenum pentachloride] on a layer of the inhibitor Hhfac [hexafluoroacetylacetone (enol)] on bare W(110)", "layer": {"each_molecule_binds_by": "Hhfac → C₅HO₂F₆* + ½ H₂", "molecules_in_the_full_cell": 3, "molecules_per_nm2": 2.0, "note": "The layer is taken as given here, whether or not it would form and last at a process's temperature."}, "notation": "A star marks what is bound to the surface, and an inhibitor's group is written as its formula in square brackets.", "series": [{"series": "Selective deposition: MoCl₅ [molybdenum pentachloride] on a layer of Hhfac [hexafluoroacetylacetone (enol)] on each surface", "what_changes": "the surface"}, {"series": "Selective deposition: each precursor on a layer of Hhfac [hexafluoroacetylacetone (enol)] on bare W(110)", "what_changes": "the precursor"}, {"series": "Selective deposition: MoCl₅ [molybdenum pentachloride] on a layer of each inhibitor on bare W(110)", "what_changes": "the inhibitor"}], "method": {"slab": "The slab was cut from the bulk crystal, with 4 atomic layers. The lowest 2 are held at the bulk's places. Its pattern was then repeated in a wider cell. Learned potentials proposed the layer's packing. For this record DFT relaxed all but the 42 held atoms of the slab's 126 (W₈₄C₁₅H₃O₆F₁₈), in a periodic cell of 12.94 by 12.94 Å at 118° (1.48 nm²) that is 27.5 Å high. Those atoms and that height are the full layer's.", "dft": "Plane-wave PAW DFT, with a cutoff of 570 eV (around which the plane waves fade out), a 2×2 mesh of k-points shifted from Γ by 0.5 and 0.5 of a step, Gaussian smearing of 0.2 eV and a dipole correction. Each gas is one molecule in a box, at the same cutoff. Structures were converged on r²SCAN+rVV10's own forces, to 0.05 eV/Å, or at worst 0.1, unless a doubt says otherwise, by our optimiser, in which a learned potential only chooses the next point. Each energy is then a single point with a search for lower electronic states, magnetic ones included. The values in optB88-vdW and rev-vdW-DF2 are such single points on r²SCAN+rVV10's structures, and not those methods' own minima or saddles.", "search": "The structures were proposed by the potential PET-MAD (PET-MAD-S 1.6, learned from r²SCAN without spin), with D3(BJ) added. For binding, the whole precursor was dropped on the layer from up to 32 starts, and the lowest were briefly annealed with the layer. A reaction's own start counts as bound too, unless the potential's way in to it has a hump that would hinder it. A lower start behind such a hump is noted, or listed as a reaction if it binds by over 1.8 eV. Each search's energies count from the lowest, in DFT, of a few forms of the layer alone, among them any lower one that it had itself made. These reactions were searched, unless a note says otherwise: the sort that is fastest on the clean face and up to two others, at the roomiest places that the layer leaves, and the likeliest of a few sorts of attack on the inhibitor. For each, the precursor was lowered into the layer from up to 32 starts, held with its bonds half made, and annealed. The lowest structures were climbed to saddles, or scanned along those bonds. Where the top was low, the precursor was also drawn back out by stages, to look for a higher point on its way in. DFT then converged the best path's top and its products, but didn't follow the path between them. A saddle has a negative curvature in DFT along the reacting bonds, and may have soft unstable motions besides. Where none was reached, the top is a structure that springs held, without the springs' energy, which can lie above or below the true saddle. Where the way in has a top too, the values are for the one whose free energy at 500 K is estimated to be higher, and each rate takes whichever is higher by its own method and temperature. A second learned potential also annealed some of the best structures, and its structure is used where DFT found that clearly lower. A lower pose or path, or another reaction altogether, may exist.", "states": "All of these are r²SCAN+rVV10's, unless a key names another method. An atom's number is its place in the cell, and a bonded neighbour is any atom within about 1.3 times the sum of the covalent radii, which at a saddle can be a mere contact. Energies count from the surface before the step, with any arriving gas far away. Atoms' moments are Hirshfeld's. The dipole is the whole cell's, and is positive where its positive end is on top. The room above a site is the mean distance to the inhibitors' nearest heavy atom from points 1.5, 3 and 4.5 Å above it, each counted up to 6 Å. Positions are those of the precursor and the atoms that hold it, with the vacuum along +z.", "rates": "Rates are by transition-state theory, from each named method's energies on r²SCAN+rVV10's structures, with a value for each temperature. The spread is the range of the methods' logarithms. rev-vdW-DF2 and optB88-vdW are close kin, so their agreement shows little. Gases are ideal, with their translation, rigid rotation, symmetry number and spin. Vibrations from the clean face are r²SCAN+rVV10's harmonic ones for the same sort of state without the inhibitor, so they leave out any entropy that crowding takes. Estimated vibrations come from a rule of ours, which turns a gas's rigid motions into soft vibrations and is fitted to calculated ones, so their prefactors are only typical ones. On 919 calculated states, most of them outside that fit, it misses the free energy's thermal part by 12% on average (about 13-fold in a rate at 280 °C), and by far more with bulky ligands, so it's shifted to match a like calculated state where there is one. Every site is taken to cover 0.2 nm², to match the calculated one, to ignore its neighbours and to trap each molecule that strikes it while it's empty. Desorption follows from that by detailed balance. “At once” marks a constant over kT/h, about 10¹³ s⁻¹, where this theory fails and no spread is given. A reaction's rate is how fast an unreacted site is converted for good, if that were its only reaction. A product can fall back until its by-product leaves, or until a further step uses it up, which is assumed to take a second. Only the time that a site spends unreacted is counted, so a rate can exceed that step's. A reaction with no barrier, whose product lies below the bound molecule, is taken straight from the gas, with no wait as that molecule, so its rate is an upper limit. The rate includes the wait for a molecule, so it can't exceed the collisions, and methods that all reach that limit may still differ on the barrier. Tunnelling, other conformers and a weakly bound molecule's free gliding are left out, so the spread isn't the whole error. These are single steps on an ideal face, and not rates of growth."}, "known_errors": ["This method's transition states missed our check against measurements: r²SCAN+rVV10 put 18 of 19, mostly of small molecules on silicon and metals, lower against the gas than experiments do, and was off by 0.38 eV on average (76% of their mean size, or 3.7 decades in a rate at 250 °C), and rev-vdW-DF2 by 0.30 eV (59%). A second check judged r²SCAN+rVV10's mean errors by pass marks that we fixed beforehand. Its measurements are mostly of small molecules, and its desorptions mostly of weakly bound ones, near 200 K. The 55 free-energy barriers to desorption from metals were 22% off, mostly too high, which passes, but is no better than guessing one value for all (rev-vdW-DF2 was 30% off, mostly too low, and misses). Without Au and Ag r²SCAN+rVV10's error is 32%, which would miss. The 31 on bare oxides and graphite were 18% off, which passes (rev-vdW-DF2 was 29% off, and misses). The 20 prefactors of desorption were 1.5 decades off, mostly too high, which only just passes, but is no better than guessing one value for all. The 16 free-energy barriers to a first reaction on metals were 26% off, mostly too low, which misses (rev-vdW-DF2 was 26% off, mostly too low, and misses). The 14 free-energy barriers to a layer's decomposition on metals were 51% off, mostly too high, which misses, and is no better than guessing one value for all (rev-vdW-DF2 was 50% off, and misses). The worst was four times too high, in a perfect layer that left its fragments no free site, and 3 more layers gave no value. The 10 chances that a precursor reacts at a collision were 4.2 decades off, too high in 8, which misses, and is no better than guessing one value for all (rev-vdW-DF2 was 4.0 decades off, too high in 8, and misses). About half of those references are our estimates from the dose that saturates a face, whereas the calculation is for its best site. The 12 chances that H₂ or CH₄ reacts at a collision with a metal were 1.6 decades off, too high in 12, which passes (rev-vdW-DF2 was 1.0 decades off, too high in 10, and passes). The 43 full layers' densities were 27% off, which misses. On metals the outcome was right for 42 of 43 molecules that react on heating, and 18 of 27 that leave whole, which misses. Another 5 of its slowest cases hadn't ended. No rate was checked for a precursor of Mo, Ru or Hf, on a native oxide, or for any precursor on a layer.", "The layer is one packing in a small periodic cell, on an ideal slab, and a missing molecule repeats in every cell. A real layer has a range of gaps, and boundaries and dirt, and can spread aside to make room. A co-reactant can also change it, as by hydrolysing a silane's remaining ligands. So these numbers don't say whether a real film grows. No barrier in a layer has been checked against a measurement.", "Forty cases on layers were searched again, from another seed and with twice the effort. In r²SCAN+rVV10, 76 bound states moved by 0.06 eV on average (5% of the binding), and three were lower by 0.2 to 0.9 eV. 126 reactions' tops moved by 0.15 eV (13% of their mean distance from the gas's level): 12 were lower by 0.2 to 1.3 eV, and 14 higher by 0.2 to 1.0. So the fastest rate at 250 °C moved over a hundredfold on 17 of 75 faces. Both searches share their potentials and their rules for sites, and can miss the same path.", "Outside the rates, energies are electronic ones, extrapolated to no smearing, with no zero-point, thermal or entropy terms and no spin–orbit coupling. They hold for this slab and coverage, and the slab's size wasn't varied for this case.", "These are calculated steps on ideal slabs, and no forecast of whether or where a film grows, even where the methods agree. A rule that we built on such steps called 22 of 50 published cases of selective deposition rightly (44%), where always saying “no selectivity” gets 25."], "on_the_full_layer": {"the_layer_alone": {"room_above_the_roomiest_site_Å": 3.0, "work_function_eV": 5.25, "dipole_e_Å": -0.16}, "binding": {"value": {"quantity": "adsorption energy of the whole precursor, which is negative where it binds", "eV": {"r²SCAN+rVV10": -3.03, "optB88-vdW": -2.26, "rev-vdW-DF2": -2.39}, "agreement": "The slab's 3 methods with dispersion agree on the sign, and span 0.77 eV, or 25% of r²SCAN+rVV10's value."}, "held_by": "bonding of its Mo to the face's W and bonding of its Cl to the face's W", "shortest_distances_Å": {"its Mo to the face's W": 2.63}, "height_of_its_Mo_above_the_undisturbed_layer's_highest_heavy_atom_Å": -2.1, "bader_charge_of_the_bound_molecule_e": -1.57}, "reactions": [{"sort": "scission of its Mo–Cl bond", "equation": "MoCl₅ → MoCl₄* + Cl*", "outcome": "Its products didn't keep their bonds as DFT relaxed them."}, {"sort": "the reaction of a pose as DFT relaxed it", "equation": "MoCl₅ → its products* (Mo–Cl parted)"}], "not_searched": ["No further reaction was searched, since in the learned potential the precursor reacts freely with the face itself."], "rates": {"celsius": [250, 400, 550], "gas_pressure_Pa": 10, "log10_collisions_with_a_site_per_second": [4.1, 4.1, 4.0], "the_whole_molecule": {"vibrations": "estimated", "entropy_of_adsorption_J_per_mol_K_at_400_C_and_1_bar": -207, "desorption": {"log10_prefactor_per_second_at_400_C": 18.7, "arrhenius_activation_energy_eV_at_400_C": {"r²SCAN+rVV10": 2.95, "rev-vdW-DF2": 2.31, "optB88-vdW": 2.18}, "log10_rate_constant_per_second": {"r²SCAN+rVV10": [-9.8, -3.4, 0.6], "rev-vdW-DF2": [-3.6, 1.4, 4.5], "optB88-vdW": [-2.3, 2.4, 5.3], "spread": [7.5, 5.8, 4.7]}}, "log10_share_of_sites_taken_if_it_did_not_react": {"r²SCAN+rVV10": [0.0, 0.0, 0.0], "rev-vdW-DF2": [0.0, 0.0, -0.6], "optB88-vdW": [0.0, 0.0, -1.3], "spread": [0.0, 0.0, 1.3]}}, "reactions": [{"equation": "MoCl₅ → its products* (Mo–Cl parted)"}]}}, "on_the_layer_with_one_molecule_missing": {"the_layer_alone": {"room_above_the_roomiest_site_Å": 3.3, "work_function_eV": 5.17, "dipole_e_Å": -0.11}, "binding": {"value": {"quantity": "adsorption energy of the whole precursor, which is negative where it binds", "eV": {"r²SCAN+rVV10": -5.75, "optB88-vdW": -5.07, "rev-vdW-DF2": -5.19}, "agreement": "The slab's 3 methods with dispersion agree on the sign, and span 0.68 eV, or 12% of r²SCAN+rVV10's value."}, "held_by": "bonding of its Mo to the face's W and bonding of its Cl to the face's W", "shortest_distances_Å": {"its Mo to the face's W": 2.6}, "height_of_its_Mo_above_the_undisturbed_layer's_highest_heavy_atom_Å": -2.2, "bader_charge_of_the_bound_molecule_e": -1.74}, "reactions": [{"sort": "scission of its Mo–Cl bond", "equation": "MoCl₅ → MoCl₄* + Cl*"}, {"sort": "the reaction of a pose as DFT relaxed it", "equation": "MoCl₅ → its products* (Mo–Cl parted)", "outcome": "A pose that the learned potential had reached from the gas, with springs keeping the precursor whole, reacted as DFT relaxed it. No barrier before that pose was searched for.", "values": [{"quantity": "reaction energy with all the products on the surface, from the layer and the gas apart", "eV": {"r²SCAN+rVV10": -6.28, "optB88-vdW": -5.62, "rev-vdW-DF2": -5.71}, "agreement": "The slab's 3 methods with dispersion agree on the sign, and span 0.66 eV, or 11% of r²SCAN+rVV10's value."}], "states": [{"state": "the products on the surface", "energy_eV": -6.28, "height_of_its_Mo_above_the_undisturbed_layer's_highest_heavy_atom_Å": -2.2, "bonded_neighbours_Å": {"Mo113": "Cl114 2.33, Cl116 2.43, Cl118 2.48, Cl117 2.57, W73 2.71, W76 2.75, W77 2.80, W72 3.20"}, "bader_charges_e": {"Mo113": 1.06}, "moments_muB": {"cell": 0.53, "Mo113": 0.74}, "work_function_eV": 5.55, "dipole_e_Å": -0.41}], "positions_Å": {"the products on the surface": "W72 7.74 0.64 12.81; W73 7.46 3.31 12.60; W74 7.34 5.98 12.66; W76 10.26 1.58 12.68; W77 9.97 4.32 12.62; W78 9.87 7.09 12.74; W81 12.73 2.76 12.65; W82 12.52 5.51 12.66; Mo113 9.00 2.82 14.77; Cl114 9.32 3.48 16.99; Cl115 10.89 5.57 14.58; Cl116 7.49 0.98 15.22; Cl117 7.03 4.47 14.79; Cl118 11.39 2.14 14.85"}}], "not_searched": ["No further reaction was searched, since in the learned potential the precursor reacts freely with the face itself."], "note_on_the_rates": "The bound precursor hardly leaves at these temperatures, so its metal is taken up however slowly it then reacts.", "rates": {"celsius": [250, 400, 550], "gas_pressure_Pa": 10, "log10_collisions_with_a_site_per_second": [4.1, 4.1, 4.0], "the_whole_molecule": {"vibrations": "estimated", "entropy_of_adsorption_J_per_mol_K_at_400_C_and_1_bar": -207, "desorption": {"log10_prefactor_per_second_at_400_C": 18.7, "arrhenius_activation_energy_eV_at_400_C": {"r²SCAN+rVV10": 5.67, "rev-vdW-DF2": 5.11, "optB88-vdW": 4.99}, "log10_rate_constant_per_second": {"r²SCAN+rVV10": [-35.9, -23.8, -16.0], "rev-vdW-DF2": [-30.6, -19.6, -12.6], "optB88-vdW": [-29.4, -18.7, -11.9], "spread": [6.5, 5.1, 4.1]}}, "log10_share_of_sites_taken_if_it_did_not_react": {"r²SCAN+rVV10": [0.0, 0.0, 0.0], "rev-vdW-DF2": [0.0, 0.0, 0.0], "optB88-vdW": [0.0, 0.0, 0.0], "spread": [0.0, 0.0, 0.0]}}, "reactions": [{"equation": "MoCl₅ → MoCl₄* + Cl*"}, {"equation": "MoCl₅ → its products* (Mo–Cl parted)", "note": "No barrier was found on the path to its product, so its rate is an upper limit.", "vibrations": "estimated", "log10_chance_that_a_colliding_molecule_reacts_before_it_leaves": {"r²SCAN+rVV10": [0.0, 0.0, 0.0], "rev-vdW-DF2": [0.0, 0.0, 0.0], "optB88-vdW": [0.0, 0.0, 0.0], "spread": [0.0, 0.0, 0.0]}, "log10_rate_per_site_per_second_if_it_were_the_only_reaction": {"r²SCAN+rVV10": [4.1, 4.1, 4.0], "rev-vdW-DF2": [4.1, 4.1, 4.0], "optB88-vdW": [4.1, 4.1, 4.0], "spread": [0.0, 0.0, 0.0]}}]}}, "run_times": ["annealing of the layer with the learned potential PET-MAD and D3(BJ), 2 runs (112 to 126 atoms): 235 to 292 s each on 16 vCPUs (AMD EPYC, Intel Xeon).", "search for the precursor's poses on the layer with the learned potential PET-MAD and D3(BJ), 2 runs (118 to 132 atoms): 477 to 632 s each on 16 vCPUs (AMD EPYC).", "search for the precursor's reaction in the layer with the learned potential PET-MAD and D3(BJ), 2 runs (118 to 132 atoms): 1,363 to 1,559 s each on 16 vCPUs (AMD EPYC).", "r²SCAN+rVV10 relaxation of a molecule in the DFT code, with the learned potential PET-MAD choosing the steps (6 atoms): 93 s on 8 vCPUs (AMD EPYC).", "r²SCAN+rVV10 single point of a molecule in the DFT code, with a search for lower electronic states (6 atoms): 97 s on 8 vCPUs (AMD EPYC).", "r²SCAN+rVV10 relaxation, with the learned potential PET-MAD choosing the steps, 8 runs (118 to 132 atoms): 572 to 2,421 s each on 32 vCPUs (AMD EPYC, Intel Xeon).", "anneals by molecular dynamics, and relaxations with a learned potential, and not DFT, 3 runs (118 to 132 atoms): 147 to 215 s each on one shared H100.", "r²SCAN+rVV10 single point, with a search for lower electronic states, 6 runs (118 to 132 atoms): 375 to 1,485 s each on 32 vCPUs (AMD EPYC, Intel Xeon).", "r²SCAN+rVV10 relaxation, with the learned potential PET-MAD choosing the steps, 2 runs (112 to 126 atoms): 72 to 87 s each on 16 vCPUs (AMD EPYC).", "r²SCAN+rVV10 single point, with a search for lower electronic states, 2 runs (112 to 126 atoms): 2,094 to 5,054 s each on 16 vCPUs (AMD EPYC, Intel Xeon).", "rev-vdW-DF2 single point, with a search for lower electronic states, 2 runs (112 to 126 atoms): 466 to 876 s each on 16 vCPUs (AMD EPYC, Intel Xeon).", "optB88-vdW single point, with a search for lower electronic states, 2 runs (112 to 126 atoms): 436 to 2,783 s each on 16 vCPUs (AMD EPYC, Intel Xeon).", "rev-vdW-DF2 single point of a molecule in the DFT code, with a search for lower electronic states (6 atoms): 44 s on 8 vCPUs (AMD EPYC).", "optB88-vdW single point of a molecule in the DFT code, with a search for lower electronic states (6 atoms): 38 s on 8 vCPUs (AMD EPYC).", "rev-vdW-DF2 single point, with a search for lower electronic states, 6 runs (118 to 132 atoms): 204 to 1,817 s each on 32 vCPUs (AMD EPYC, Intel Xeon).", "optB88-vdW single point, with a search for lower electronic states, 6 runs (118 to 132 atoms): 265 to 949 s each on 32 vCPUs (AMD EPYC, Intel Xeon).", "r²SCAN+rVV10 search for a saddle in the DFT code, with the learned potential PET-MAD choosing the steps, 2 runs (118 atoms): 2,038 to 2,392 s each on 32 vCPUs (AMD EPYC)."]}